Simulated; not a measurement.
{"title": "Electromigration barriers: the Hf vacancy on HfAl(001)", "crystal": {"formula": "HfAl", "structure": "CrB type", "space group": "Cmcm (63)", "r²SCAN conventional cell's edges in Å, and its angles": [3.25, 10.82, 4.272, 90.0, 90.0, 90.0]}, "face": "An ideal cut, bare and relaxed, with no search for a reconstruction or segregation. It has Al and Hf outermost.", "method": "Plane-wave PAW DFT, in a periodic slab of 70 atoms, 8.7 Å thick, with its lowest layers held, about 15 Å of vacuum and a dipole correction, at the perfect crystal's lattice at 0 K, with no spin–orbit coupling or zero-point energy. The learned potential PET-MAD proposed the starting structures, and gives none of the values. Structures and vibrations are r²SCAN's, without spin, with 0.25 eV of Gaussian smearing and k-points about 0.19 Å⁻¹ apart. Energies are single points on an interpolated mesh that is twice as fine, extrapolated from 0.15 eV of smearing to none, each with a search for lower electronic and magnetic states at 0.29 Å⁻¹. PBEsol and RPBE take those structures, scaled to their own volumes of the crystal. The smooth cutoff's middle is 360 eV in r²SCAN and 360 eV in the others. The vibrations of form 2 were run separately, in 4 minutes on an H100, and aren't among its listed runs.", "lab_check": "This method missed its lab check. The main method differed from 11 measured barriers of a metal's own adatom, on faces of Al, Cu, Ir, Rh and W, by 22% on average (9 too high), and gave no value for 1 more. Our limit for passing is 20%. Vacancies, formation energies and compounds' faces are unchecked.", "our_tests": "In r²SCAN, on pure metals, larger slabs moved 47 defects' easiest barriers on average by 5% of their mean size (0.29 eV at most, and 8 by over 10%), their formation energies by 10% (0.22 eV, and 22), and 39 activation energies by 4% (0.28 eV, and 7). Denser k-points moved barriers and activation energies by under 1% on average, and δD's prefactor by up to twofold. Compounds' faces weren't tested so. A search can miss a lower form or route. ", "about": "As this defect travels it carries 1 Hf atom the other way. A migration barrier is the highest saddle of the lowest route found on which the defect advances without end, over the lowest form that has the same atoms, which needn't lie on that route. How much it carries depends on its number too, so the activation energy adds its formation energy, with atoms taken from or given to the bulk. That is an effective energy at 300 °C, with the chemical potentials that the bulk's single defects set at the exact composition. δD is its number per area in equilibrium, with its vibrations' entropy, times its diffusion coefficient and an atom's volume, on a terrace with no steps or thermal expansion. Neither δD nor the activation energy is given where it forms for under 0.15 eV in this slab, since a face with so cheap a defect wouldn't stay as it was cut. Rates are from classical harmonic transition-state theory, with the forms in equilibrium with each other, and are poor for barriers under about 0.15 eV. All methods use r²SCAN's vibrations of all the free atoms, in which any mode under 0.6 THz counts as that, but for a saddle's unstable one. Diffusion is that of a walk on the listed hops. A hop with no prefactor of its own takes that of r²SCAN's limiting one, and a form with no vibrations of its own takes the entropy of r²SCAN's lowest. The walk's count of parallel paths can be threefold off. The temperatures stand for a working chip, an accelerated test and the hottest step in making its wiring, at zero pressure. The current's force isn't calculated here. Lengths are in Å, volumes in Å³, charges in e and moments in μB. Bader charges are rough, and are left out where the program found their basins unstable. In r²SCAN the Hf vacancy on (001) rests at 0 K as Al vacancy and Al on Hf's site, which is 0.39 eV lower, and its barrier counts from there.", "search": {"about": "The potential tried hops of near atoms of either element into an empty site, and of two in a chain where one alone fell back. The defect had to stay within about 5 Å across, with at most three further misplaced atoms or empty sites, and no deeper than 1.6 Å. That width left out its displaced neighbours. A second search, from another seed, went on from the first. It sought no saddle over 7 eV. r²SCAN screened the likely hops by single points, and refined the lowest routes by climbing-image elastic bands.", "on the potential": {"forms": 9, "elastic bands": 21}, "in r²SCAN": {"single points": 10, "relaxations": 4, "elastic bands": 3}}, "effective formation energy of its lowest form, eV": {"PBEsol": 0.7}, "supercell": [[11.3745, -5.41, 0.0], [0.0, 10.8201, 0.0], [0.0, 0.0, 24.0]], "top layers of the clean face, in r²SCAN": {"Al": {"mean moment": 0.0}, "Hf": {"mean moment": -0.02}}, "forms, with energies over each method's lowest": [{"form": 1, "energy, eV": {"r²SCAN": 0.0, "PBEsol": 0.0, "RPBE": 0.0}, "in r²SCAN": {"parts": [{"part": "Al vacancy", "site's depth under the top": 0.0, "neighbours": {"Al": "1 at 2.51, 1 at 3.13, 1 at 3.25, 1 at 3.34", "Hf": "1 at 2.90, 2 at 2.94, 1 at 3.04"}, "neighbours in the perfect cell": {"Al": "1 at 2.66, 2 at 3.25", "Hf": "2 at 2.93, 2 at 2.95, 1 at 3.00"}}, {"part": "Al on Hf's site", "site's depth under the top": 0.3, "neighbours": {"Al": "1 at 2.65, 1 at 2.69, 1 at 2.91, 1 at 3.06", "Hf": "1 at 2.92, 1 at 2.98, 1 at 3.11, 1 at 3.39"}}], "the parts' distances from each other, from an antisite's lattice site": [2.93], "structure": {"elements, in order": "Al14Hf14Al21Hf20", "positions": [[1.6249, 0.7599, 6.5], [3.2498, 4.6502, 8.6358], [3.2498, 6.1699, 6.5], [4.8748, -0.7598, 8.6358], [4.8748, 0.7599, 6.5], [6.4997, 4.6502, 8.6358], [6.4997, 6.1699, 6.5], [8.1246, -0.7598, 8.6358], [8.1246, 0.7599, 6.5], [9.7495, 4.6502, 8.6358], [9.7495, 6.1699, 6.5], [0.0, 4.6502, 8.6358], [0.0, 6.1699, 6.5], [1.6249, -0.7598, 8.6358], [1.6249, 3.6488, 6.5], [3.2498, 1.7612, 8.6358], [3.2498, 9.0588, 6.5], [4.8748, 7.1712, 8.6358], [4.8748, 3.6488, 6.5], [6.4997, 1.7612, 8.6358], [6.4997, -1.7612, 6.5], [8.1246, -3.6488, 8.6358], [8.1246, 3.6488, 6.5], [9.7495, 1.7612, 8.6358], [9.7495, -1.7612, 6.5], [0.0, 1.7612, 8.6358], [0.0, 9.0588, 6.5], [1.6249, 7.1712, 8.6358], [1.6324, 0.7627, 10.7743], [3.1499, 4.7275, 12.9907], [1.7074, 0.5569, 15.1352], [3.2547, 6.1478, 10.7794], [4.8471, -0.785, 12.8752], [1.5223, 3.4285, 14.6942], [4.8883, 0.753, 10.7796], [6.5331, 4.6399, 12.8643], [4.7975, 0.5604, 15.1562], [6.4837, 6.1516, 10.7709], [8.1241, -0.7662, 12.8613], [6.588, 6.0291, 15.145], [8.1053, 0.7485, 10.7741], [9.696, 4.6309, 12.8583], [8.2403, 0.5567, 15.1564], [9.7482, 6.1535, 10.7607], [0.0635, 4.6484, 12.8532], [9.6653, 5.9828, 15.1327], [0.0098, 6.1608, 10.7544], [1.6832, -0.7439, 12.8675], [-0.004, 6.0436, 15.1408], [1.6451, 3.6146, 10.7291], [3.2762, 1.7596, 12.9584], [3.2509, 9.0168, 10.7403], [4.8855, 7.1151, 12.9707], [3.2585, 8.8935, 14.8925], [4.8351, 3.6285, 10.8084], [6.4918, 1.7031, 13.022], [4.9025, 3.5942, 14.8391], [6.4984, -1.8029, 10.7619], [8.1334, -3.6562, 12.9237], [6.5186, -1.8428, 14.8465], [8.1171, 3.6041, 10.7461], [9.7642, 1.7188, 12.9348], [8.0992, 3.5359, 14.8622], [9.7677, -1.7959, 10.7751], [-0.0264, 1.6669, 12.9629], [9.7905, -1.8394, 14.8281], [0.0071, 9.0374, 10.781], [1.6158, 7.2259, 12.8993], [-0.0048, 9.0127, 14.8367]]}}}, {"form": 2, "energy, eV": {"r²SCAN": 0.1, "PBEsol": 0.08, "RPBE": 0.05}, "in r²SCAN": {"parts": [{"part": "Al vacancy", "site's depth under the top": 0.0}, {"part": "Al on Hf's site", "site's depth under the top": 0.3}], "the parts' distances from each other, from an antisite's lattice site": [3.0], "its vibrations' entropy over form 1's, in k": 0.1, "its share of these defects at 300 °C": 0.07}}, {"form": 3, "energy, eV": {"r²SCAN": 0.39, "PBEsol": 0.41, "RPBE": 0.31}, "in r²SCAN": {"parts": [{"part": "Hf vacancy", "site's depth under the top": 0.3}]}}, {"form": 4, "energy, eV": {"r²SCAN": 0.47, "PBEsol": 0.58, "RPBE": 0.46}, "in r²SCAN": {"parts": [{"part": "Hf vacancy", "site's depth under the top": 0.3}, {"part": "Al on Hf's site", "site's depth under the top": 0.3}, {"part": "Hf on Al's site", "site's depth under the top": 0.0, "moment": -0.56}], "the parts' distances from each other, from an antisite's lattice site": [3.25, 2.93, 2.93]}}], "hops, with energies likewise": [{"hop": 1, "from form": 1, "to form": 1, "moves": ["Al goes 3.26 Å, from Al's site to Al's site"], "saddle, eV": {"r²SCAN": 0.4, "PBEsol": 0.37, "RPBE": 0.37}}, {"hop": 2, "from form": 4, "to form": 1, "moves": ["Hf goes 3.12 Å, from Al's site to Hf's site"], "saddle, eV": {"r²SCAN": 1.23, "PBEsol": 1.19, "RPBE": 1.11}}, {"hop": 3, "from form": 4, "to form": 4, "moves": ["Al goes 3.35 Å, from Hf's site to Hf's site"], "saddle, eV": {"r²SCAN": 1.72, "PBEsol": 1.71, "RPBE": 1.53}, "r²SCAN Vineyard prefactor from form 1, THz": 100.0}], "directions": {"along [100]": {"the hops in one period of r²SCAN's route, each in some orientation and sense": [3, 2, 1, 2], "limiting hop": {"r²SCAN": 3, "PBEsol": 3, "RPBE": 3}, "migration barrier, eV": {"r²SCAN": 1.72, "PBEsol": 1.71, "RPBE": 1.53, "spread": "0.19 eV, or 11% of their mean size"}, "each method's limiting saddle over the plain Hf vacancy on (001), eV": {"r²SCAN": 1.33, "PBEsol": 1.31, "RPBE": 1.22}, "activation energy, with its formation, eV": {"r²SCAN": 2.47, "PBEsol": 2.41, "RPBE": 2.22, "spread": "0.25 eV, or 10% of their mean size"}, "rates": {"r²SCAN unstable mode, i THz": 2.2, "r²SCAN Vineyard prefactor from form 1, in the fixed cell, THz": 100.0, "log10 of the passages over one such saddle each way, per second, over the number of defects in the lowest form": {"100 °C": {"r²SCAN": -9.2, "PBEsol": -9.1, "RPBE": -6.7, "spread": 2.5}, "300 °C": {"r²SCAN": -1.1, "PBEsol": -1.0, "RPBE": 0.5, "spread": 1.6}, "400 °C": {"r²SCAN": 1.1, "PBEsol": 1.2, "RPBE": 2.5, "spread": 1.4}}}, "log10 of the defect's own diffusion coefficient at 300 °C, in cm²/s": {"r²SCAN": -16.4, "PBEsol": -16.4, "RPBE": -14.8}, "log10 of δD, in cm³/s": {"100 °C": {"r²SCAN": -42.1, "PBEsol": -41.3, "RPBE": -38.8, "spread": 3.3}, "300 °C": {"r²SCAN": -30.5, "PBEsol": -30.0, "RPBE": -28.3, "spread": 2.2}, "400 °C": {"r²SCAN": -27.3, "PBEsol": -26.8, "RPBE": -25.4, "spread": 1.9}}, "limiting saddle, in r²SCAN": {"moving atoms": [{"element": "Al", "off the straight line": 0.77, "neighbours": {"Al": "1 at 2.70, 2 at 2.97", "Hf": "1 at 2.85, 1 at 2.92"}}], "structure": {"elements, in order": "Al14Hf14Al21Hf20", "positions": [[1.6249, 0.7599, 6.5], [3.2498, 4.6502, 8.6358], [3.2498, 6.1699, 6.5], [4.8748, -0.7598, 8.6358], [4.8748, 0.7599, 6.5], [6.4997, 4.6502, 8.6358], [6.4997, 6.1699, 6.5], [8.1246, -0.7598, 8.6358], [8.1246, 0.7599, 6.5], [9.7495, 4.6502, 8.6358], [9.7495, 6.1699, 6.5], [0.0, 4.6502, 8.6358], [0.0, 6.1699, 6.5], [1.6249, -0.7598, 8.6358], [1.6249, 3.6488, 6.5], [3.2498, 1.7612, 8.6358], [3.2498, 9.0588, 6.5], [4.8748, 7.1712, 8.6358], [4.8748, 3.6488, 6.5], [6.4997, 1.7612, 8.6358], [6.4997, -1.7612, 6.5], [8.1246, -3.6488, 8.6358], [8.1246, 3.6488, 6.5], [9.7495, 1.7612, 8.6358], [9.7495, -1.7612, 6.5], [0.0, 1.7612, 8.6358], [0.0, 9.0588, 6.5], [1.6249, 7.1712, 8.6358], [1.5856, 0.7479, 10.7459], [3.2499, 4.6241, 12.9727], [1.6144, 0.6856, 15.1322], [3.2499, 6.1513, 10.7759], [4.9313, -0.7204, 12.8636], [3.2498, 3.1674, 15.2501], [4.9141, 0.748, 10.7459], [6.2609, 4.5954, 13.0055], [4.8849, 0.6857, 15.1322], [6.4795, 6.1336, 10.8102], [8.0552, -0.7794, 12.8742], [6.4426, 6.0271, 15.1758], [8.1391, 0.7475, 10.774], [9.819, 4.6306, 12.8741], [8.0524, 0.6087, 15.1255], [9.735, 6.1576, 10.774], [0.2388, 4.5954, 13.0055], [9.822, 6.0186, 15.1254], [0.0202, 6.1336, 10.8101], [1.5683, -0.7205, 12.8635], [0.0569, 6.027, 15.1758], [1.6513, 3.6044, 10.7111], [3.2498, 1.6722, 12.8243], [3.2499, 9.049, 10.7809], [4.8267, 7.2099, 12.9618], [3.2498, 9.1032, 14.8399], [4.8484, 3.6044, 10.711], [6.5125, 1.752, 12.9186], [3.2497, 6.0873, 15.3601], [6.4993, -1.8134, 10.7343], [8.1216, -3.6989, 12.9818], [6.456, -1.8421, 14.9133], [8.0944, 3.6262, 10.8244], [9.7526, 1.7111, 12.9816], [8.1546, 3.6163, 14.834], [9.7797, -1.7838, 10.8244], [-0.0127, 1.752, 12.9185], [9.7195, -1.7939, 14.8341], [0.0004, 9.0067, 10.7342], [1.673, 7.2099, 12.9618], [0.0437, 8.9778, 14.9133]]}}}, "across [100]": "The search found no route that advances without end."}, "for reference, copper's vacancy on (111), calculated alike": {"migration barrier, eV": {"r²SCAN": 0.74, "RPBE": 0.63}, "activation energy, with its formation, eV": {"r²SCAN": 1.61, "PBEsol": 1.68, "RPBE": 1.35}}, "doubts": ["Some of these results are doubtful; see the notes after them."], "notes_on_the_results": {"doubts": ["The search found other magnetic states, lower by up to 0.09 eV in r²SCAN. Their energies are used, but their structures weren't relaxed again. r²SCAN tends to overstate metals' magnetism.", "In r²SCAN the Al adatom on (001) forms for under 0.15 eV, so in equilibrium this face wouldn't stay as it was cut.", "In r²SCAN the Hf adatom on (001) forms for under 0.15 eV, so in equilibrium this face wouldn't stay as it was cut."]}, "run_times": ["r²SCAN relaxation of the crystal, and its stresses in each functional, in the DFT code (4 atoms): 157 s on 16 vCPUs (AMD EPYC).", "r²SCAN relaxation of the clean face in the DFT code (10 atoms): 12 s on 16 vCPUs (AMD EPYC).", "r²SCAN relaxation (70 atoms): 32 s on 16 vCPUs (AMD EPYC).", "r²SCAN single point, with a search for lower electronic states, in the DFT code, 8 runs (69 to 70 atoms): 53 to 78 s each on one H100.", "PBEsol single point, with a search for lower electronic states, in the DFT code, 8 runs (69 to 70 atoms): 15 to 24 s each on one H100.", "RPBE single point, with a search for lower electronic states, in the DFT code, 8 runs (69 to 70 atoms): 19 to 34 s each on one H100.", "r²SCAN vibrations in the DFT code (70 atoms): 47 s on one H100.", "search for forms and paths on a learned potential, 2 runs (69 atoms): 128 to 157 s each on 16 vCPUs (AMD EPYC, Intel Xeon).", "r²SCAN single points on proposed structures in the DFT code, 2 runs (69 atoms): 13 to 16 s each on one H100.", "r²SCAN relaxation, 4 runs (69 atoms): 10 s each on one H100.", "r²SCAN climbing-image elastic band in the DFT code, 3 runs (69 atoms): 26 to 34 s each on one H100.", "r²SCAN vibrations, for some of the atoms, in the DFT code, 5 runs (69 atoms): 105 to 139 s each on one H100."]}